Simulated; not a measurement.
{"material": "amorphous Si₀.₆B₀.₄O₁.₈ on GaN", "family": "amorphous insulators on GaN and silicon carbide", "design": {"channel": "GaN", "host": "Si", "guest": "B", "share": 0.4, "nitrogen": 0}, "what": "one periodic stack of amorphous Si₀.₆B₀.₄O₁.₈ and GaN(0001), with two interfaces", "formula": "Ga120B18H18N120O90Si27", "method": "Quenched from the melt with the learned potential PET-MAD, and partly relaxed in r²SCAN with the channel's inner planes held. The barriers use this stack's line-up, HSE06 edges for the channel, and dielectric-dependent PBE0 edges for the vibrating glass. The channel is two mirrored halves, whose backs are capped with hydrogen and face each other across a gap.", "check_against_measurements": {"summary": "Barriers for holes were compared with 18 photoemission values from three groups, mostly of simple oxides on GaN. A change of insulator within one group's values was 0.63 eV off, against 1.03 eV for predicting no change, but among the metal oxides alone it was hardly better than predicting no change. Barriers for electrons failed the same check (1.6 eV off, no better than no change), and oxynitrides, the interface's own dipole and the other properties are unchecked.", "properties": {"barrier for holes": {"bar": "missed, with an error in a change of 0.63 eV, where 0.5 was allowed and predicting no change gives 1.03", "least_change_taken_as_resolved": "0.65 eV"}}, "failed": {"barrier for electrons": "an error in a change of 1.63 eV, against a bar of 0.50 and 1.60 for predicting no change"}}, "known_limit": "Against 12 measured cases on GaN and SiC, ten of this method's conduction edges were within about 0.8 eV, as often high as low. MgO's was about 3 eV too low, and that of an oxide of Al and Ti 1.5 eV too high. So a change in the barrier for electrons between insulators was no better than predicting none.", "caveats": ["By our own rule, a cell is partly crystallised if its cations' strongest Bragg peak is over half a perfect crystal's. Glassy ones have 0.15 to 0.4 of it, and some lie between.", "The hybrid's gaps of these glasses can miss those of real films by about 2 eV either way. Silica's is 9.9 eV against a measured 8.9 (Afanas'ev and Stesmans, 2000), and MgO's barriers on GaN are 2.3 eV for holes and 0.1 for electrons, against a measured 1.2 and 2.8 (Supardan and colleagues, 2019)."], "against_photoemission": "This very pair wasn't compared. In the check's SiO₂ on GaN, the barrier for holes is within 0.1 eV of the median of 2 series of measurements (whose values span 1.2 eV). This design may miss by another amount.", "quench_ps": 13.8, "partly_crystallised": false, "strongest_bragg_peak_of_the_cations": 0.275, "barriers_ev": {"electrons": 4.532, "holes": 2.708}, "r2scan_gap_at_one_k_point_ev": 0.266, "largest_force_left_ev_angstrom": 0.08, "structure_from_learned_potential": {"lattice_angstrom": [[9.567, 5.524, 0.0], [-9.567, 5.524, 0.0], [0.0, 0.0, 47.379]], "sites_fractional": [["Ga", 0.9863, 0.4922, 0.5942], ["Ga", 0.1714, 0.8412, 0.5934], ["Ga", 0.9947, 0.9962, 0.5905], ["Ga", 0.161, 0.3257, 0.5923], ["Ga", 0.3282, 0.6587, 0.5951], ["Ga", 0.3388, 0.168, 0.5864], ["Ga", 0.507, 0.5039, 0.5886], ["Ga", 0.6661, 0.8311, 0.5944], ["Ga", 0.5141, 0.9983, 0.5911], ["Ga", 0.666, 0.3357, 0.5879], ["Ga", 0.853, 0.6709, 0.592], ["Ga", 0.8325, 0.1794, 0.5934], ["N", 0.1635, 0.6655, 0.5818], ["N", 0.3449, 0.001, 0.5784], ["N", 0.1662, 0.1622, 0.5784], ["N", 0.3324, 0.4944, 0.5801], ["N", 0.4955, 0.8213, 0.5792], ["N", 0.5006, 0.3369, 0.576], ["N", 0.6797, 0.6696, 0.5797], ["N", 0.8288, 0.0052, 0.5804], ["N", 0.6677, 0.1691, 0.5766], ["N", 0.8335, 0.5, 0.5766], ["N", 0.0089, 0.8383, 0.5769], ["N", 0.0057, 0.3372, 0.5783], ["Ga", 0.1659, 0.6662, 0.539], ["Ga", 0.3348, 0.9984, 0.5369], ["Ga", 0.1654, 0.1661, 0.5367], ["Ga", 0.3321, 0.4996, 0.5378], ["Ga", 0.4989, 0.8307, 0.5379], ["Ga", 0.5009, 0.3343, 0.5354], ["Ga", 0.6701, 0.6684, 0.5376], ["Ga", 0.8316, 0.0011, 0.5382], ["Ga", 0.6671, 0.1663, 0.5364], ["Ga", 0.8347, 0.5008, 0.5364], ["Ga", 0.0015, 0.8336, 0.5366], ["Ga", 0.0001, 0.3341, 0.5375], ["N", 0.0, 0.5, 0.5239], ["N", 0.1667, 0.8333, 0.5239], ["N", 0.0, 0.0, 0.5239], ["N", 0.1667, 0.3333, 0.5239], ["N", 0.3333, 0.6667, 0.5239], ["N", 0.3333, 0.1667, 0.5239], ["N", 0.5, 0.5, 0.5239], ["N", 0.6667, 0.8333, 0.5239], ["N", 0.5, 0.0, 0.5239], ["N", 0.6667, 0.3333, 0.5239], ["N", 0.8333, 0.6667, 0.5239], ["N", 0.8333, 0.1667, 0.5239], ["Ga", 0.0, 0.5, 0.4826], ["Ga", 0.1667, 0.8333, 0.4826], ["Ga", 0.0, 0.0, 0.4826], ["Ga", 0.1667, 0.3333, 0.4826], ["Ga", 0.3333, 0.6667, 0.4826], ["Ga", 0.3333, 0.1667, 0.4826], ["Ga", 0.5, 0.5, 0.4826], ["Ga", 0.6667, 0.8333, 0.4826], ["Ga", 0.5, 0.0, 0.4826], ["Ga", 0.6667, 0.3333, 0.4826], ["Ga", 0.8333, 0.6667, 0.4826], ["Ga", 0.8333, 0.1667, 0.4826], ["N", 0.1667, 0.6667, 0.4691], ["N", 0.3333, 1.0, 0.4691], ["N", 0.1667, 0.1667, 0.4691], ["N", 0.3333, 0.5, 0.4691], ["N", 0.5, 0.8333, 0.4691], ["N", 0.5, 0.3333, 0.4691], ["N", 0.6667, 0.6667, 0.4691], ["N", 0.8333, 1.0, 0.4691], ["N", 0.6667, 0.1667, 0.4691], ["N", 0.8333, 0.5, 0.4691], ["N", 0.0, 0.8333, 0.4691], ["N", 1.0, 0.3333, 0.4691], ["Ga", 0.1667, 0.6667, 0.4277], ["Ga", 0.3333, 1.0, 0.4277], ["Ga", 0.1667, 0.1667, 0.4277], ["Ga", 0.3333, 0.5, 0.4277], ["Ga", 0.5, 0.8333, 0.4277], ["Ga", 0.5, 0.3333, 0.4277], ["Ga", 0.6667, 0.6667, 0.4277], ["Ga", 0.8333, 1.0, 0.4277], ["Ga", 0.6667, 0.1667, 0.4277], ["Ga", 0.8333, 0.5, 0.4277], ["Ga", 0.0, 0.8333, 0.4277], ["Ga", 1.0, 0.3333, 0.4277], ["N", 0.0, 0.5, 0.4142], ["N", 0.1667, 0.8333, 0.4142], ["N", 0.0, 0.0, 0.4142], ["N", 0.1667, 0.3333, 0.4142], ["N", 0.3333, 0.6667, 0.4142], ["N", 0.3333, 0.1667, 0.4142], ["N", 0.5, 0.5, 0.4142], ["N", 0.6667, 0.8333, 0.4142], ["N", 0.5, 0.0, 0.4142], ["N", 0.6667, 0.3333, 0.4142], ["N", 0.8333, 0.6667, 0.4142], ["N", 0.8333, 0.1667, 0.4142], ["Ga", 0.0, 0.5, 0.3729], ["Ga", 0.1667, 0.8333, 0.3729], ["Ga", 0.0, 0.0, 0.3729], ["Ga", 0.1667, 0.3333, 0.3729], ["Ga", 0.3333, 0.6667, 0.3729], ["Ga", 0.3333, 0.1667, 0.3729], ["Ga", 0.5, 0.5, 0.3729], ["Ga", 0.6667, 0.8333, 0.3729], ["Ga", 0.5, 0.0, 0.3729], ["Ga", 0.6667, 0.3333, 0.3729], ["Ga", 0.8333, 0.6667, 0.3729], ["Ga", 0.8333, 0.1667, 0.3729], ["N", 0.1667, 0.6667, 0.3594], ["N", 0.3333, 1.0, 0.3594], ["N", 0.1667, 0.1667, 0.3594], ["N", 0.3333, 0.5, 0.3594], ["N", 0.5, 0.8333, 0.3594], ["N", 0.5, 0.3333, 0.3594], ["N", 0.6667, 0.6667, 0.3594], ["N", 0.8333, 1.0, 0.3594], ["N", 0.6667, 0.1667, 0.3594], ["N", 0.8333, 0.5, 0.3594], ["N", 0.0, 0.8333, 0.3594], ["N", 1.0, 0.3333, 0.3594], ["H", 0.3333, 1.0, 0.3379], ["H", 0.1667, 0.1667, 0.3379], ["H", 0.3333, 0.5, 0.3379], ["H", 0.5, 0.8333, 0.3379], ["H", 0.6667, 0.6667, 0.3379], ["H", 0.6667, 0.1667, 0.3379], ["H", 0.8333, 0.5, 0.3379], ["H", 0.0, 0.8333, 0.3379], ["H", 1.0, 0.3333, 0.3379], ["Ga", 0.0047, 0.5005, 0.9988], ["Ga", 0.1594, 0.827, 0.9991], ["Ga", 0.9971, 0.0029, 0.002], ["Ga", 0.1645, 0.3299, 0.0003], ["Ga", 0.3395, 0.6678, 0.0024], ["Ga", 0.3319, 0.1655, 0.0069], ["Ga", 0.4927, 0.506, 0.0], ["Ga", 0.6776, 0.8395, 0.9956], ["Ga", 0.4975, 0.0005, 0.9961], ["Ga", 0.67, 0.3336, 0.0001], ["Ga", 0.8234, 0.6623, 0.9985], ["Ga", 0.8272, 0.1615, 0.0022], ["N", 0.1706, 0.667, 0.0139], ["N", 0.3282, 0.9959, 0.0128], ["N", 0.1686, 0.1676, 0.0155], ["N", 0.3293, 0.4956, 0.0157], ["N", 0.5095, 0.8436, 0.012], ["N", 0.501, 0.3378, 0.0115], ["N", 0.6601, 0.668, 0.013], ["N", 0.8305, 0.9993, 0.0156], ["N", 0.6568, 0.1663, 0.0141], ["N", 0.8354, 0.5002, 0.0126], ["N", 0.9923, 0.8299, 0.0124], ["N", 0.9971, 0.3304, 0.0128], ["Ga", 0.1673, 0.6663, 0.0548], ["Ga", 0.3332, 0.9971, 0.0549], ["Ga", 0.1655, 0.1671, 0.0562], ["Ga", 0.3332, 0.4994, 0.0557], ["Ga", 0.5038, 0.8365, 0.0535], ["Ga", 0.5021, 0.336, 0.0551], ["Ga", 0.6661, 0.6684, 0.0541], ["Ga", 0.8317, 0.9989, 0.0554], ["Ga", 0.6644, 0.1659, 0.0548], ["Ga", 0.8345, 0.5006, 0.0542], ["Ga", 0.9986, 0.8325, 0.0541], ["Ga", 0.9997, 0.3332, 0.0544], ["N", 0.0, 0.5, 0.0683], ["N", 0.1667, 0.8333, 0.0683], ["N", 0.0, 0.0, 0.0683], ["N", 0.1667, 0.3333, 0.0683], ["N", 0.3333, 0.6667, 0.0683], ["N", 0.3333, 0.1667, 0.0683], ["N", 0.5, 0.5, 0.0683], ["N", 0.6667, 0.8333, 0.0683], ["N", 0.5, 0.0, 0.0683], ["N", 0.6667, 0.3333, 0.0683], ["N", 0.8333, 0.6667, 0.0683], ["N", 0.8333, 0.1667, 0.0683], ["Ga", 0.0, 0.5, 0.1096], ["Ga", 0.1667, 0.8333, 0.1096], ["Ga", 0.0, 0.0, 0.1096], ["Ga", 0.1667, 0.3333, 0.1096], ["Ga", 0.3333, 0.6667, 0.1096], ["Ga", 0.3333, 0.1667, 0.1096], ["Ga", 0.5, 0.5, 0.1096], ["Ga", 0.6667, 0.8333, 0.1096], ["Ga", 0.5, 0.0, 0.1096], ["Ga", 0.6667, 0.3333, 0.1096], ["Ga", 0.8333, 0.6667, 0.1096], ["Ga", 0.8333, 0.1667, 0.1096], ["N", 0.1667, 0.6667, 0.1231], ["N", 0.3333, 1.0, 0.1231], ["N", 0.1667, 0.1667, 0.1231], ["N", 0.3333, 0.5, 0.1231], ["N", 0.5, 0.8333, 0.1231], ["N", 0.5, 0.3333, 0.1231], ["N", 0.6667, 0.6667, 0.1231], ["N", 0.8333, 1.0, 0.1231], ["N", 0.6667, 0.1667, 0.1231], ["N", 0.8333, 0.5, 0.1231], ["N", 0.0, 0.8333, 0.1231], ["N", 1.0, 0.3333, 0.1231], ["Ga", 0.1667, 0.6667, 0.1645], ["Ga", 0.3333, 1.0, 0.1645], ["Ga", 0.1667, 0.1667, 0.1645], ["Ga", 0.3333, 0.5, 0.1645], ["Ga", 0.5, 0.8333, 0.1645], ["Ga", 0.5, 0.3333, 0.1645], ["Ga", 0.6667, 0.6667, 0.1645], ["Ga", 0.8333, 1.0, 0.1645], ["Ga", 0.6667, 0.1667, 0.1645], ["Ga", 0.8333, 0.5, 0.1645], ["Ga", 0.0, 0.8333, 0.1645], ["Ga", 1.0, 0.3333, 0.1645], ["N", 0.0, 0.5, 0.178], ["N", 0.1667, 0.8333, 0.178], ["N", 0.0, 0.0, 0.178], ["N", 0.1667, 0.3333, 0.178], ["N", 0.3333, 0.6667, 0.178], ["N", 0.3333, 0.1667, 0.178], ["N", 0.5, 0.5, 0.178], ["N", 0.6667, 0.8333, 0.178], ["N", 0.5, 0.0, 0.178], ["N", 0.6667, 0.3333, 0.178], ["N", 0.8333, 0.6667, 0.178], ["N", 0.8333, 0.1667, 0.178], ["Ga", 0.0, 0.5, 0.2193], ["Ga", 0.1667, 0.8333, 0.2193], ["Ga", 0.0, 0.0, 0.2193], ["Ga", 0.1667, 0.3333, 0.2193], ["Ga", 0.3333, 0.6667, 0.2193], ["Ga", 0.3333, 0.1667, 0.2193], ["Ga", 0.5, 0.5, 0.2193], ["Ga", 0.6667, 0.8333, 0.2193], ["Ga", 0.5, 0.0, 0.2193], ["Ga", 0.6667, 0.3333, 0.2193], ["Ga", 0.8333, 0.6667, 0.2193], ["Ga", 0.8333, 0.1667, 0.2193], ["N", 0.1667, 0.6667, 0.2328], ["N", 0.3333, 1.0, 0.2328], ["N", 0.1667, 0.1667, 0.2328], ["N", 0.3333, 0.5, 0.2328], ["N", 0.5, 0.8333, 0.2328], ["N", 0.5, 0.3333, 0.2328], ["N", 0.6667, 0.6667, 0.2328], ["N", 0.8333, 1.0, 0.2328], ["N", 0.6667, 0.1667, 0.2328], ["N", 0.8333, 0.5, 0.2328], ["N", 0.0, 0.8333, 0.2328], ["N", 1.0, 0.3333, 0.2328], ["H", 0.3333, 1.0, 0.2543], ["H", 0.1667, 0.1667, 0.2543], ["H", 0.3333, 0.5, 0.2543], ["H", 0.5, 0.8333, 0.2543], ["H", 0.6667, 0.6667, 0.2543], ["H", 0.6667, 0.1667, 0.2543], ["H", 0.8333, 0.5, 0.2543], ["H", 0.0, 0.8333, 0.2543], ["H", 1.0, 0.3333, 0.2543], ["O", 0.2465, 0.9723, 0.9186], ["O", 0.4075, 0.1085, 0.6711], ["O", 0.3192, 0.4611, 0.7169], ["O", 0.0576, 0.3804, 0.7265], ["Si", 0.1759, 0.4225, 0.887], ["O", 0.7242, 0.6257, 0.6614], ["Si", 0.9959, 0.681, 0.6568], ["O", 0.2118, 0.3665, 0.9639], ["O", 0.5048, 0.1777, 0.9219], ["O", 0.6273, 0.9284, 0.6709], ["B", 0.8551, 0.578, 0.8546], ["O", 0.9766, 0.7061, 0.7486], ["O", 0.4365, 0.7214, 0.8733], ["O", 0.3683, 0.2234, 0.6279], ["B", 0.6646, 0.5442, 0.8908], ["Si", 0.8058, 0.6218, 0.7493], ["Si", 0.9023, 0.2606, 0.8192], ["O", 0.3478, 0.8773, 0.8513], ["Si", 0.5869, 0.6293, 0.6515], ["O", 0.6603, 0.3413, 0.6263], ["O", 0.6507, 0.3285, 0.9573], ["O", 0.7339, 0.2119, 0.9244], ["B", 0.7265, 0.1907, 0.7154], ["O", 0.2145, 0.2239, 0.8273], ["O", 0.1168, 0.7838, 0.9623], ["B", 0.5585, 0.9349, 0.6477], ["O", 0.7599, 0.499, 0.7727], ["B", 0.3939, 0.6899, 0.9435], ["O", 0.7449, 0.1168, 0.9677], ["O", 0.8986, 0.014, 0.6717], ["O", 0.8959, 0.2158, 0.7593], ["O", 0.867, 0.055, 0.8707], ["B", 0.0433, 0.5915, 0.8896], ["O", 0.8299, 0.3407, 0.8044], ["O", 0.3277, 0.6793, 0.6904], ["O", 0.2512, 0.2008, 0.9289], ["O", 0.7569, 0.59, 0.8697], ["O", 0.4476, 0.9308, 0.9036], ["O", 0.8279, 0.558, 0.8265], ["O", 0.2206, 0.9442, 0.6285], ["O", 0.8442, 0.0761, 0.9271], ["Si", 0.2996, 0.3571, 0.9387], ["Si", 0.2183, 0.3728, 0.8258], ["O", 0.2448, 0.5279, 0.7628], ["O", 0.1501, 0.0937, 0.6587], ["Si", 0.6306, 0.4634, 0.9457], ["O", 0.7001, 0.837, 0.8867], ["O", 0.4987, 0.4775, 0.6313], ["O", 0.4381, 0.9832, 0.9589], ["O", 0.3534, 0.9314, 0.798], ["B", 0.0853, 0.1195, 0.7469], ["O", 0.625, 0.9806, 0.8633], ["B", 0.7297, 0.9586, 0.8733], ["O", 0.0382, 0.2682, 0.8894], ["O", 0.5893, 0.1527, 0.7104], ["O", 0.6743, 0.4693, 0.9131], ["O", 0.8854, 0.2638, 0.8531], ["Si", 0.4164, 0.619, 0.7063], ["Si", 0.2964, 0.7083, 0.6585], ["O", 0.098, 0.2429, 0.6293], ["O", 0.5066, 0.6092, 0.6802], ["O", 0.9343, 0.9159, 0.6251], ["O", 0.7097, 0.937, 0.7623], ["Si", 0.29, 0.0753, 0.6481], ["Si", 0.2004, 0.399, 0.7413], ["B", 0.3068, 0.5781, 0.788], ["B", 0.9277, 0.1962, 0.8716], ["B", 0.0672, 0.6923, 0.7665], ["O", 0.3915, 0.1327, 0.8401], ["O", 0.0251, 0.5111, 0.9607], ["B", 0.3018, 0.8025, 0.7854], ["O", 0.8862, 0.5425, 0.6746], ["O", 0.6119, 0.7485, 0.6299], ["O", 0.8628, 0.3168, 0.6232], ["O", 0.0184, 0.5958, 0.788], ["O", 0.3441, 0.713, 0.7952], ["B", 0.3957, 0.351, 0.6409], ["O", 0.3334, 0.4957, 0.8058], ["O", 0.2982, 0.3385, 0.6596], ["O", 0.9732, 0.5872, 0.8654], ["O", 0.959, 0.6537, 0.6229], ["O", 0.4189, 0.6558, 0.9696], ["B", 0.6323, 0.2357, 0.9338], ["Si", 0.5697, 0.214, 0.6811], ["Si", 0.403, 0.0076, 0.9269], ["O", 0.5111, 0.7141, 0.7326], ["O", 0.9982, 0.821, 0.6697], ["O", 0.208, 0.7734, 0.7637], ["Si", 0.903, 0.9861, 0.9441], ["O", 0.1821, 0.0985, 0.878], ["Si", 0.5453, 0.7076, 0.8941], ["O", 0.2933, 0.6083, 0.633], ["O", 0.7754, 0.857, 0.9615], ["O", 0.1612, 0.9511, 0.8312], ["O", 0.7504, 0.8571, 0.7113], ["Si", 0.1135, 0.6584, 0.9441], ["O", 0.4677, 0.4285, 0.9516], ["O", 0.0351, 0.6507, 0.9141], ["O", 0.1484, 0.702, 0.6607], ["O", 0.2514, 0.433, 0.8575], ["O", 0.6976, 0.2216, 0.6623], ["O", 0.5547, 0.5677, 0.8908], ["O", 0.5017, 0.7233, 0.9254], ["Si", 0.1635, 0.0555, 0.9114], ["O", 0.9829, 0.0392, 0.7676], ["Si", 0.9804, 0.9464, 0.6572], ["O", 0.8179, 0.3176, 0.7263], ["Si", 0.7633, 0.9776, 0.6906], ["O", 0.274, 0.6926, 0.9374], ["B", 0.7789, 0.136, 0.9401], ["O", 0.0697, 0.3451, 0.8135], ["O", 0.5972, 0.3724, 0.6824], ["O", 0.7474, 0.5678, 0.7176], ["Si", 0.3194, 0.969, 0.8288], ["Si", 0.2313, 0.1097, 0.8454], ["O", 0.2843, 0.4416, 0.9122], ["O", 0.9996, 0.963, 0.9205], ["O", 0.1809, 0.2594, 0.7556], ["O", 0.7346, 0.7147, 0.7573], ["B", 0.9284, 0.3059, 0.7375], ["B", 0.7435, 0.2965, 0.6375], ["O", 0.7352, 0.589, 0.9646], ["Si", 0.8571, 0.4957, 0.7983], ["O", 0.837, 0.1019, 0.8068], ["B", 0.1712, 0.2314, 0.6498], ["O", 0.6209, 0.0108, 0.6237], ["O", 0.7808, 0.1068, 0.7089], ["Si", 0.7388, 0.5254, 0.6854], ["O", 0.0162, 0.0826, 0.9677], ["O", 0.4146, 0.8651, 0.648], ["Si", 0.8566, 0.0684, 0.7742], ["O", 0.0873, 0.0762, 0.7214], ["Si", 0.6759, 0.8054, 0.742], ["Si", 0.4611, 0.8795, 0.8726], ["O", 0.131, 0.539, 0.8881]]}, "structure_after_r2scan": {"lattice_angstrom": [[9.567, 5.524, 0.0], [-9.567, 5.524, 0.0], [0.0, 0.0, 47.379]], "sites_fractional": [["Ga", 0.9844, 0.4922, 0.5942], ["Ga", 0.1689, 0.8407, 0.5932], ["Ga", 0.9925, 0.9942, 0.591], ["Ga", 0.158, 0.3245, 0.5928], ["Ga", 0.325, 0.657, 0.595], ["Ga", 0.3365, 0.1669, 0.5868], ["Ga", 0.5044, 0.5025, 0.589], ["Ga", 0.6636, 0.8299, 0.595], ["Ga", 0.5115, 0.9964, 0.5912], ["Ga", 0.6642, 0.3345, 0.5882], ["Ga", 0.8497, 0.6698, 0.5922], ["Ga", 0.8298, 0.1774, 0.5941], ["N", 0.161, 0.6653, 0.5816], ["N", 0.3436, 0.0011, 0.5784], ["N", 0.1639, 0.1611, 0.5785], ["N", 0.3299, 0.4929, 0.5801], ["N", 0.4932, 0.8196, 0.5791], ["N", 0.4986, 0.3359, 0.5761], ["N", 0.6767, 0.668, 0.5797], ["N", 0.8267, 0.0039, 0.5806], ["N", 0.6659, 0.1678, 0.5767], ["N", 0.8314, 0.4988, 0.5766], ["N", 0.0062, 0.8366, 0.5768], ["N", 0.0029, 0.3362, 0.5785], ["Ga", 0.1655, 0.6662, 0.539], ["Ga", 0.3349, 0.9986, 0.5371], ["Ga", 0.1649, 0.1659, 0.537], ["Ga", 0.3317, 0.4993, 0.5379], ["Ga", 0.4988, 0.8306, 0.538], ["Ga", 0.5008, 0.3343, 0.5356], ["Ga", 0.6698, 0.6683, 0.5378], ["Ga", 0.8313, 0.001, 0.5385], ["Ga", 0.667, 0.1663, 0.5366], ["Ga", 0.8344, 0.5006, 0.5365], ["Ga", 0.001, 0.8334, 0.5367], ["Ga", 0.9999, 0.334, 0.5377], ["N", 0.0, 0.5, 0.5239], ["N", 0.1667, 0.8333, 0.5239], ["N", 0.0, 0.0, 0.5239], ["N", 0.1667, 0.3333, 0.5239], ["N", 0.3333, 0.6667, 0.5239], ["N", 0.3333, 0.1667, 0.5239], ["N", 0.5, 0.5, 0.5239], ["N", 0.6667, 0.8333, 0.5239], ["N", 0.5, 0.0, 0.5239], ["N", 0.6667, 0.3333, 0.5239], ["N", 0.8333, 0.6667, 0.5239], ["N", 0.8333, 0.1667, 0.5239], ["Ga", 0.0, 0.5, 0.4826], ["Ga", 0.1667, 0.8333, 0.4826], ["Ga", 0.0, 0.0, 0.4826], ["Ga", 0.1667, 0.3333, 0.4826], ["Ga", 0.3333, 0.6667, 0.4826], ["Ga", 0.3333, 0.1667, 0.4826], ["Ga", 0.5, 0.5, 0.4826], ["Ga", 0.6667, 0.8333, 0.4826], ["Ga", 0.5, 0.0, 0.4826], ["Ga", 0.6667, 0.3333, 0.4826], ["Ga", 0.8333, 0.6667, 0.4826], ["Ga", 0.8333, 0.1667, 0.4826], ["N", 0.1667, 0.6667, 0.4691], ["N", 0.3333, 1.0, 0.4691], ["N", 0.1667, 0.1667, 0.4691], ["N", 0.3333, 0.5, 0.4691], ["N", 0.5, 0.8333, 0.4691], ["N", 0.5, 0.3333, 0.4691], ["N", 0.6667, 0.6667, 0.4691], ["N", 0.8333, 1.0, 0.4691], ["N", 0.6667, 0.1667, 0.4691], ["N", 0.8333, 0.5, 0.4691], ["N", 0.0, 0.8333, 0.4691], ["N", 1.0, 0.3333, 0.4691], ["Ga", 0.1667, 0.6667, 0.4277], ["Ga", 0.3333, 1.0, 0.4277], ["Ga", 0.1667, 0.1667, 0.4277], ["Ga", 0.3333, 0.5, 0.4277], ["Ga", 0.5, 0.8333, 0.4277], ["Ga", 0.5, 0.3333, 0.4277], ["Ga", 0.6667, 0.6667, 0.4277], ["Ga", 0.8333, 1.0, 0.4277], ["Ga", 0.6667, 0.1667, 0.4277], ["Ga", 0.8333, 0.5, 0.4277], ["Ga", 0.0, 0.8333, 0.4277], ["Ga", 1.0, 0.3333, 0.4277], ["N", 0.0, 0.5, 0.4142], ["N", 0.1667, 0.8333, 0.4142], ["N", 0.0, 0.0, 0.4142], ["N", 0.1667, 0.3333, 0.4142], ["N", 0.3333, 0.6667, 0.4142], ["N", 0.3333, 0.1667, 0.4142], ["N", 0.5, 0.5, 0.4142], ["N", 0.6667, 0.8333, 0.4142], ["N", 0.5, 0.0, 0.4142], ["N", 0.6667, 0.3333, 0.4142], ["N", 0.8333, 0.6667, 0.4142], ["N", 0.8333, 0.1667, 0.4142], ["Ga", 0.0, 0.5, 0.3729], ["Ga", 0.1667, 0.8333, 0.3729], ["Ga", 0.0, 0.0, 0.3729], ["Ga", 0.1667, 0.3333, 0.3729], ["Ga", 0.3333, 0.6667, 0.3729], ["Ga", 0.3333, 0.1667, 0.3729], ["Ga", 0.5, 0.5, 0.3729], ["Ga", 0.6667, 0.8333, 0.3729], ["Ga", 0.5, 0.0, 0.3729], ["Ga", 0.6667, 0.3333, 0.3729], ["Ga", 0.8333, 0.6667, 0.3729], ["Ga", 0.8333, 0.1667, 0.3729], ["N", 0.1667, 0.6667, 0.3594], ["N", 0.3333, 1.0, 0.3594], ["N", 0.1667, 0.1667, 0.3594], ["N", 0.3333, 0.5, 0.3594], ["N", 0.5, 0.8333, 0.3594], ["N", 0.5, 0.3333, 0.3594], ["N", 0.6667, 0.6667, 0.3594], ["N", 0.8333, 1.0, 0.3594], ["N", 0.6667, 0.1667, 0.3594], ["N", 0.8333, 0.5, 0.3594], ["N", 0.0, 0.8333, 0.3594], ["N", 1.0, 0.3333, 0.3594], ["H", 0.3333, 1.0, 0.3379], ["H", 0.1667, 0.1667, 0.3379], ["H", 0.3333, 0.5, 0.3379], ["H", 0.5, 0.8333, 0.3379], ["H", 0.6667, 0.6667, 0.3379], ["H", 0.6667, 0.1667, 0.3379], ["H", 0.8333, 0.5, 0.3379], ["H", 0.0, 0.8333, 0.3379], ["H", 1.0, 0.3333, 0.3379], ["Ga", 0.9999, 0.5003, 0.9992], ["Ga", 0.1602, 0.8252, 0.9992], ["Ga", 0.999, 0.0044, 0.002], ["Ga", 0.1669, 0.3342, 0.0002], ["Ga", 0.3422, 0.6691, 0.0028], ["Ga", 0.3318, 0.1649, 0.0068], ["Ga", 0.5071, 0.5106, 0.0005], ["Ga", 0.6732, 0.8437, 0.9979], ["Ga", 0.4975, 0.9972, 0.9962], ["Ga", 0.6693, 0.3405, 0.9999], ["Ga", 0.8173, 0.6787, 0.9959], ["Ga", 0.8227, 0.1537, 0.0025], ["N", 0.1701, 0.664, 0.0138], ["N", 0.3292, 0.9957, 0.0127], ["N", 0.1686, 0.1695, 0.0147], ["N", 0.3347, 0.4969, 0.0148], ["N", 0.5056, 0.8434, 0.014], ["N", 0.4995, 0.3345, 0.0129], ["N", 0.6624, 0.6763, 0.0153], ["N", 0.8344, 0.9993, 0.0168], ["N", 0.6606, 0.1707, 0.0124], ["N", 0.8338, 0.5093, 0.0113], ["N", 0.9968, 0.833, 0.0123], ["N", 0.994, 0.3281, 0.0122], ["Ga", 0.1674, 0.6661, 0.0547], ["Ga", 0.3331, 0.9969, 0.0547], ["Ga", 0.1653, 0.167, 0.0558], ["Ga", 0.3341, 0.4997, 0.0552], ["Ga", 0.5025, 0.8357, 0.0544], ["Ga", 0.5015, 0.3354, 0.0552], ["Ga", 0.6672, 0.6691, 0.055], ["Ga", 0.8323, 0.9985, 0.0561], ["Ga", 0.6646, 0.1665, 0.0542], ["Ga", 0.834, 0.5027, 0.0534], ["Ga", 0.9985, 0.8321, 0.0537], ["Ga", 0.9991, 0.3328, 0.0541], ["N", 0.0, 0.5, 0.0683], ["N", 0.1667, 0.8333, 0.0683], ["N", 0.0, 0.0, 0.0683], ["N", 0.1667, 0.3333, 0.0683], ["N", 0.3333, 0.6667, 0.0683], ["N", 0.3333, 0.1667, 0.0683], ["N", 0.5, 0.5, 0.0683], ["N", 0.6667, 0.8333, 0.0683], ["N", 0.5, 0.0, 0.0683], ["N", 0.6667, 0.3333, 0.0683], ["N", 0.8333, 0.6667, 0.0683], ["N", 0.8333, 0.1667, 0.0683], ["Ga", 0.0, 0.5, 0.1096], ["Ga", 0.1667, 0.8333, 0.1096], ["Ga", 0.0, 0.0, 0.1096], ["Ga", 0.1667, 0.3333, 0.1096], ["Ga", 0.3333, 0.6667, 0.1096], ["Ga", 0.3333, 0.1667, 0.1096], ["Ga", 0.5, 0.5, 0.1096], ["Ga", 0.6667, 0.8333, 0.1096], ["Ga", 0.5, 0.0, 0.1096], ["Ga", 0.6667, 0.3333, 0.1096], ["Ga", 0.8333, 0.6667, 0.1096], ["Ga", 0.8333, 0.1667, 0.1096], ["N", 0.1667, 0.6667, 0.1231], ["N", 0.3333, 1.0, 0.1231], ["N", 0.1667, 0.1667, 0.1231], ["N", 0.3333, 0.5, 0.1231], ["N", 0.5, 0.8333, 0.1231], ["N", 0.5, 0.3333, 0.1231], ["N", 0.6667, 0.6667, 0.1231], ["N", 0.8333, 1.0, 0.1231], ["N", 0.6667, 0.1667, 0.1231], ["N", 0.8333, 0.5, 0.1231], ["N", 0.0, 0.8333, 0.1231], ["N", 1.0, 0.3333, 0.1231], ["Ga", 0.1667, 0.6667, 0.1645], ["Ga", 0.3333, 1.0, 0.1645], ["Ga", 0.1667, 0.1667, 0.1645], ["Ga", 0.3333, 0.5, 0.1645], ["Ga", 0.5, 0.8333, 0.1645], ["Ga", 0.5, 0.3333, 0.1645], ["Ga", 0.6667, 0.6667, 0.1645], ["Ga", 0.8333, 1.0, 0.1645], ["Ga", 0.6667, 0.1667, 0.1645], ["Ga", 0.8333, 0.5, 0.1645], ["Ga", 0.0, 0.8333, 0.1645], ["Ga", 1.0, 0.3333, 0.1645], ["N", 0.0, 0.5, 0.178], ["N", 0.1667, 0.8333, 0.178], ["N", 0.0, 0.0, 0.178], ["N", 0.1667, 0.3333, 0.178], ["N", 0.3333, 0.6667, 0.178], ["N", 0.3333, 0.1667, 0.178], ["N", 0.5, 0.5, 0.178], ["N", 0.6667, 0.8333, 0.178], ["N", 0.5, 0.0, 0.178], ["N", 0.6667, 0.3333, 0.178], ["N", 0.8333, 0.6667, 0.178], ["N", 0.8333, 0.1667, 0.178], ["Ga", 0.0, 0.5, 0.2193], ["Ga", 0.1667, 0.8333, 0.2193], ["Ga", 0.0, 0.0, 0.2193], ["Ga", 0.1667, 0.3333, 0.2193], ["Ga", 0.3333, 0.6667, 0.2193], ["Ga", 0.3333, 0.1667, 0.2193], ["Ga", 0.5, 0.5, 0.2193], ["Ga", 0.6667, 0.8333, 0.2193], ["Ga", 0.5, 0.0, 0.2193], ["Ga", 0.6667, 0.3333, 0.2193], ["Ga", 0.8333, 0.6667, 0.2193], ["Ga", 0.8333, 0.1667, 0.2193], ["N", 0.1667, 0.6667, 0.2328], ["N", 0.3333, 1.0, 0.2328], ["N", 0.1667, 0.1667, 0.2328], ["N", 0.3333, 0.5, 0.2328], ["N", 0.5, 0.8333, 0.2328], ["N", 0.5, 0.3333, 0.2328], ["N", 0.6667, 0.6667, 0.2328], ["N", 0.8333, 1.0, 0.2328], ["N", 0.6667, 0.1667, 0.2328], ["N", 0.8333, 0.5, 0.2328], ["N", 0.0, 0.8333, 0.2328], ["N", 1.0, 0.3333, 0.2328], ["H", 0.3333, 1.0, 0.2543], ["H", 0.1667, 0.1667, 0.2543], ["H", 0.3333, 0.5, 0.2543], ["H", 0.5, 0.8333, 0.2543], ["H", 0.6667, 0.6667, 0.2543], ["H", 0.6667, 0.1667, 0.2543], ["H", 0.8333, 0.5, 0.2543], ["H", 0.0, 0.8333, 0.2543], ["H", 1.0, 0.3333, 0.2543], ["O", 0.2463, 0.956, 0.9165], ["O", 0.3962, 0.1013, 0.6706], ["O", 0.2907, 0.4497, 0.7146], ["O", 0.0408, 0.3865, 0.7302], ["Si", 0.1094, 0.3635, 0.8887], ["O", 0.7124, 0.6203, 0.663], ["Si", 0.9841, 0.677, 0.6571], ["O", 0.2006, 0.3566, 0.9631], ["O", 0.5135, 0.1578, 0.9191], ["O", 0.6088, 0.9195, 0.6714], ["B", 0.8217, 0.5318, 0.8544], ["O", 0.9576, 0.6908, 0.751], ["O", 0.3871, 0.6763, 0.8742], ["O", 0.3611, 0.2189, 0.6278], ["B", 0.6223, 0.4962, 0.8876], ["Si", 0.7871, 0.6058, 0.7505], ["Si", 0.8706, 0.223, 0.8176], ["O", 0.317, 0.8554, 0.855], ["Si", 0.5772, 0.6233, 0.6517], ["O", 0.6551, 0.3383, 0.6264], ["O", 0.6405, 0.3131, 0.9557], ["O", 0.7212, 0.1639, 0.9353], ["B", 0.7112, 0.1793, 0.7152], ["O", 0.192, 0.209, 0.831], ["O", 0.1267, 0.7806, 0.9622], ["B", 0.5476, 0.9289, 0.6474], ["O", 0.7381, 0.4813, 0.7738], ["B", 0.3812, 0.6615, 0.9431], ["O", 0.7002, 0.0165, 0.9729], ["O", 0.8759, 0.0043, 0.6688], ["O", 0.8716, 0.202, 0.759], ["O", 0.8267, 0.9907, 0.8688], ["B", 0.9993, 0.5503, 0.8942], ["O", 0.7974, 0.3095, 0.8059], ["O", 0.316, 0.6774, 0.6895], ["O", 0.2064, 0.1538, 0.9319], ["O", 0.6933, 0.501, 0.8643], ["O", 0.439, 0.8972, 0.9057], ["O", 0.8375, 0.5476, 0.8259], ["O", 0.2116, 0.9404, 0.628], ["O", 0.7896, 0.9902, 0.9295], ["Si", 0.2623, 0.3162, 0.9369], ["Si", 0.1796, 0.3485, 0.8271], ["O", 0.2484, 0.5133, 0.7638], ["O", 0.1399, 0.0892, 0.6583], ["Si", 0.5918, 0.4298, 0.9441], ["O", 0.6524, 0.77, 0.8827], ["O", 0.4922, 0.4728, 0.6312], ["O", 0.4329, 0.9799, 0.9589], ["O", 0.3359, 0.9107, 0.801], ["B", 0.0564, 0.1061, 0.7397], ["O", 0.5889, 0.9278, 0.8617], ["B", 0.6886, 0.8962, 0.8706], ["O", 0.989, 0.1996, 0.8896], ["O", 0.5739, 0.1401, 0.71], ["O", 0.6669, 0.4815, 0.9141], ["O", 0.8536, 0.2075, 0.8516], ["Si", 0.396, 0.6066, 0.7049], ["Si", 0.2844, 0.7041, 0.6576], ["O", 0.0935, 0.2437, 0.6294], ["O", 0.4862, 0.5961, 0.679], ["O", 0.9319, 0.911, 0.6251], ["O", 0.6837, 0.9201, 0.7594], ["Si", 0.2789, 0.0701, 0.6479], ["Si", 0.1827, 0.3882, 0.741], ["B", 0.2896, 0.5584, 0.7903], ["B", 0.8871, 0.1322, 0.8699], ["B", 0.0464, 0.6656, 0.7671], ["O", 0.3694, 0.1124, 0.842], ["O", 0.0084, 0.5046, 0.9611], ["B", 0.2812, 0.7821, 0.788], ["O", 0.8766, 0.5381, 0.6751], ["O", 0.6052, 0.7433, 0.6301], ["O", 0.8558, 0.311, 0.6238], ["O", 0.9952, 0.5507, 0.7845], ["O", 0.3219, 0.6918, 0.7978], ["B", 0.3892, 0.3461, 0.6411], ["O", 0.3046, 0.4745, 0.8098], ["O", 0.2922, 0.3332, 0.6598], ["O", 0.9289, 0.5468, 0.8705], ["O", 0.9467, 0.6481, 0.6234], ["O", 0.4309, 0.6758, 0.9697], ["B", 0.626, 0.2069, 0.9365], ["Si", 0.5577, 0.2054, 0.6811], ["Si", 0.4002, 0.9907, 0.926], ["O", 0.4935, 0.6959, 0.7311], ["O", 0.987, 0.8167, 0.6702], ["O", 0.1865, 0.7558, 0.7667], ["Si", 0.8904, 0.9386, 0.9453], ["O", 0.1588, 0.0726, 0.8791], ["Si", 0.496, 0.6441, 0.8909], ["O", 0.2802, 0.6019, 0.6324], ["O", 0.7953, 0.8067, 0.9669], ["O", 0.1397, 0.9332, 0.832], ["O", 0.7339, 0.843, 0.7096], ["Si", 0.1084, 0.6479, 0.9442], ["O", 0.4277, 0.3712, 0.9436], ["O", 0.033, 0.6492, 0.9145], ["O", 0.1377, 0.6997, 0.6599], ["O", 0.1757, 0.4071, 0.8578], ["O", 0.6867, 0.2144, 0.6623], ["O", 0.5028, 0.504, 0.8846], ["O", 0.4672, 0.6497, 0.9239], ["Si", 0.1444, 0.02, 0.9115], ["O", 0.9552, 0.0197, 0.7609], ["Si", 0.9702, 0.9429, 0.6578], ["O", 0.799, 0.3074, 0.7261], ["Si", 0.7489, 0.9686, 0.6901], ["O", 0.2592, 0.6593, 0.9369], ["B", 0.7348, 0.0538, 0.9451], ["O", 0.0367, 0.3107, 0.8107], ["O", 0.5866, 0.3642, 0.6821], ["O", 0.7339, 0.5525, 0.7186], ["Si", 0.2969, 0.9482, 0.8311], ["Si", 0.2099, 0.0903, 0.8467], ["O", 0.2349, 0.3843, 0.9093], ["O", 0.9831, 0.9157, 0.9213], ["O", 0.1544, 0.2403, 0.7518], ["O", 0.715, 0.6998, 0.7568], ["B", 0.9092, 0.3003, 0.7387], ["B", 0.7359, 0.2908, 0.6378], ["O", 0.6458, 0.5323, 0.971], ["Si", 0.8376, 0.4676, 0.7978], ["O", 0.8097, 0.0683, 0.804], ["B", 0.1636, 0.2286, 0.6502], ["O", 0.6153, 0.0064, 0.6239], ["O", 0.7677, 0.0978, 0.7085], ["Si", 0.7278, 0.5169, 0.6861], ["O", 0.9915, 0.0628, 0.9664], ["O", 0.4034, 0.8591, 0.6461], ["Si", 0.8336, 0.0488, 0.7708], ["O", 0.0546, 0.0738, 0.7135], ["Si", 0.6576, 0.7887, 0.7401], ["Si", 0.429, 0.8404, 0.8737], ["O", 0.0409, 0.4544, 0.8982]]}, "definitions": "The barrier for holes is the channel's valence edge less the insulator's, and that for electrons is the insulator's conduction edge less the channel's. By our own rule, the glass's valence edge passes over one filled level for every 20 anions, which in oxides usually puts it 0.2 to 0.7 eV under the highest, and with nitrogen can put it further. Its conduction edge passes over up to as many empty levels that are spread over fewer than ten atoms.", "run_times": ["r²SCAN and HSE06 on the channel's crystal (4 atoms): 11 s on 16 vCPUs (Intel Xeon).", "melt, quench and vibrations of the glass with PET-MAD, 6 runs (126 atoms): 2,717 to 3,313 s each on 4 vCPUs (AMD EPYC).", "r²SCAN relaxation of the glass in the DFT code, 6 runs (126 atoms): 132 to 753 s each on 16 vCPUs (AMD EPYC, Intel Xeon).", "levels of the glass in the DFT code, once with HSE06 and twice with dielectric-dependent PBE0, 6 runs (126 atoms): 256 to 640 s each on 16 vCPUs (AMD EPYC, Intel Xeon).", "melt and quench of the insulator on the channel with PET-MAD, 10 runs (303 atoms): 799 to 2,002 s each on 16 vCPUs (AMD EPYC, Intel Xeon).", "r²SCAN relaxation of the stack in the DFT code, 10 runs (393 atoms): 283 to 807 s each on 16 vCPUs (AMD EPYC)."]}